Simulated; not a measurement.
{"formula": "ZnO", "space_group": "P6_3mc", "property": "sound speeds, the Debye temperature, and rough estimates of the thermal conductivity", "method": {"name": "Christoffel's equation for sound, starting from the crystal as relaxed in vdW-DF2", "program": "VASP 6.6.1", "run_in": "vdW-DF2", "by_quantity": ["Debye temperature, longitudinal speed of sound, transverse speed of sound: vdW-DF2, from the elastic constants"], "in_general": "The elastic constants, from strained cells in the ground state's own method, give the speeds and the Debye temperature. Cahill's model gives the conductivity of a glass, and Slack's formula a rough one for the crystal, with no scattering calculated and the anharmonicity guessed from Poisson's ratio. In our test on 51 measured crystals, with r²SCAN's elastic constants, Slack's was typically off by a factor of 2.6, either way. The ground state's own program gives the stresses. Our own scripts fit the elastic constants to them, and apply the published formulas."}, "values": {"longitudinal_sound_speed_of_a_polycrystal_in_km/s": 5.77, "shear_sound_speed_of_a_polycrystal_in_km/s": 2.88, "Debye_mean_of_the_sound_speeds_in_km/s": 3.22, "highest_sound_speed_in_any_direction_in_km/s": 6.1, "lowest_sound_speed_in_any_direction_in_km/s": 2.7, "acoustic_impedance_of_a_polycrystal_in_MRayl": 30.0, "Debye_temperature_from_the_elastic_constants_in_K": 407, "least_lattice_thermal_conductivity_at_300_K_by_Cahill's_model_in_W/(m_K)": 1.01, "lattice_thermal_conductivity_at_300_K_by_Slack's_formula_in_W/(m_K)": 6.4}, "structure": {"cell": {"a": 3.336, "c": 5.405}, "sites": [["Zn", "2b", "1/3", "2/3", 0], ["O", "2b", "1/3", "2/3", 0.378]], "relaxed_in": "vdW-DF2", "starting_structure": "a measured one from the Crystallography Open Database"}, "notes_on_the_results": {"notes": ["Sound, from the elastic constants by VASP's vdW-DF2: in a polycrystal 5.77 km/s lengthwise and 2.88 in shear, from a bulk modulus of 116 GPa, a shear modulus of 42.9 GPa and a density of 5.19 g/cm³. Its acoustic impedance is 30.0 MRayl.", "The three waves' speeds in km/s are 5.83, 2.85 and 2.70 along a; 6.10, 2.70 and 2.70 along c. Over all directions they range from 2.70 to 6.10.", "Debye temperature: 407 K, from a mean speed of 3.22 km/s, which is over the single crystal's directions and weights the slowest waves most.", "Cahill's model gives 1.01 W/(m K) at 300 K for the conductivity that its lattice would have as a glass, which is roughly the least that it could have.", "Slack's formula gives 6.4 W/(m K) at 300 K, for 4 atoms in the primitive cell and a Grüneisen parameter of 2.01, which is only guessed from Poisson's ratio, 0.33. No scattering of phonons was calculated."]}, "run_times": {"this_calculation": ["The learned potential PET-OMat, finite-difference Hessian to precondition DFT's relaxation, 4 runs (4 atoms): 8 to 9 s each on 4 vCPUs (AMD EPYC), summing to 34 s.", "VASP, vdW-DF2 relaxation in a fixed cell for the elastic constants, 4 runs (4 atoms, 1,152 k-points): from 48 s (2 steps) to 1.8 min (3 steps) on 16 vCPUs (AMD EPYC), summing to 5.4 min.", "Together these used 89 vCPU-minutes."]}}